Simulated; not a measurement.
{"formula": "Ca7RhN6", "space_group": "Ibam", "property": "magnetic ordering temperature, exchange couplings and magnons", "method": {"name": "r²SCAN linear response, with a classical Monte Carlo", "program": "The DFT code and UppASD 6.0.2", "known_error": "On insulators it came within a fifth of the measured ordering temperature for 10 of 16 in our first test, but within a quarter for only 3 of 11 in a second, where it gave 0.5 to 5 times the measured one."}, "notes": ["These values belong to the calculated collinear order, which may well not be the real one, and another order would have others.", "The spins are turned slightly, with all the electrons free to relax, and the energy is mapped on E = −Σ J e·e over pairs of unit vectors, so a positive J favours parallel spins.", "The response is on a k-mesh of 45 points, with 572 empty bands and a smearing of 0.05 eV.", "The model leaves out anisotropy, which can hold a collinear order against a small gain.", "The Curie–Weiss temperature is much rougher than an ordering temperature, and can have the wrong sign where couplings compete.", "A coupling's neighbours are the number of such pairs that an atom of its first site has, on average.", "With the same couplings, quantum spins S would have mean-field and Curie–Weiss temperatures (S + 1)/S times as large as these classical ones.", "An element's sites are numbered as they come in the structure.", "The remaining notes are on the crystal's structure and ground state.", "r²SCAN can choose the wrong magnetic order, or give one to a crystal that really has none."], "caution": "Some of these results are doubtful; see the notes after them.", "values": {"neel_temperature_K": null, "mean_field_temperature_K": null, "curie_weiss_temperature_K": -279, "model_keeps_the_order": false, "magnon_bandwidth_meV": null, "mean_spins_with_what_they_induce_μB": {"Rh": 2.58}, "chief_couplings": [{"pair": "Rh–Rh", "distance_Å": 6.07, "neighbours": 2, "spins": "opposed", "J_meV": -0.4}, {"pair": "Rh–Rh", "distance_Å": 6.35, "neighbours": 2, "spins": "opposed", "J_meV": -16.5}, {"pair": "Rh–Rh", "distance_Å": 6.63, "neighbours": 4, "spins": "half opposed", "J_meV": -9.8}, {"pair": "Rh–Rh", "distance_Å": 8.99, "neighbours": 4, "spins": "opposed", "J_meV": -0.15}, {"pair": "Rh–Rh", "distance_Å": 8.99, "neighbours": 4, "spins": "parallel", "J_meV": -0.09}, {"pair": "Rh–Rh", "distance_Å": 11.17, "neighbours": 4, "spins": "half opposed", "J_meV": 1.1}]}, "structure": {"cell": {"a": 6.352, "b": 11.639, "c": 12.138}, "sites": [["Ca", "4a", 0, 0, 0.25], ["Ca", "8j", 0.2215, 0.0485, 0], ["Ca", "16k", 0.127, 0.2819, 0.1312], ["Rh", "4b", 0.5, 0, 0.25], ["N", "8j", 0.1108, 0.8504, 0], ["N", "16k", 0.2027, 0.3832, 0.3064]], "relaxed_in": "r²SCAN", "starting_structure": "a calculated one from the Materials Project"}, "ground_state": {"method": "r²SCAN", "program": "dft", "energy_above_hull_meV_per_atom": 88, "magnetic_order": "antiferromagnetic"}, "notes_on_the_results": {"notes": ["In this calculation it is an insulator, with a gap of 0.43 eV. That is judged on a k-mesh, between whose points so narrow a gap may close. The moment on N2 (0.22 μB) counts as induced, and not as a spin.", "All of one atom's couplings add up to: Rh +36.2 meV. In such a sum each counts as positive where it favours this order. The model fades them out between 7 and 14 Å, and each sum is of the faded ones, though the chief couplings are given whole. Pairs that the crystal's symmetry relates have different couplings in this order, which no Heisenberg model on a rigid lattice would give. One cause may be that the order strains the cell, so that the pairs' lengths differ from those listed by up to 0.02 Å. The couplings are therefore averaged, and then add up to: Rh +34.0 meV. In the model, parallel spins lie 53 meV per spin above this order, with the structure held.", "Cooled in UppASD, the model ends in a spiral or canted state, 3.3 meV per spin below this order. That gain is 16.1% of the cooled state's energy. In that state the Rh–Rh pairs at 6.63 Å that are parallel in this order have a mean cosine of −0.31, and the Rh–Rh pairs at 6.63 Å that are opposed in this order have a mean cosine of −0.31. That is for the averaged couplings. With those that were calculated, a small turn lowers this order's energy.", "In a classical Monte Carlo (UppASD) the cooled state orders at 55 K, against 156 K in mean field. Since that state isn't the collinear order that was calculated, neither of its temperatures is given as a value. Couplings from small turns may not hold so far from the calculated order, so they suggest only that turning some spins would lower it.", "The remaining notes are on the crystal's structure and ground state.", "Without a U, the gap in r²SCAN of a compound with moments on an open d shell can be several times too narrow.", "The ground state leaves out spin–orbit coupling, which is strong on Rh, and can change or remove the moments, and with them the order and any gap."]}, "run_times": {"this_property": ["r²SCAN single point (56 atoms, 18 k-points, spin-polarised, light settings): 17 s on 16 vCPUs (AMD EPYC).", "r²SCAN single point with exchange couplings (56 atoms, 45 k-points, spin-polarised): 25 min on 32 vCPUs (Intel Xeon).", "UppASD, classical Heisenberg Monte Carlo temperature scan with the model's ground state (4 spins and 116 couplings per cell, supercells of some thousands of spins): 40 s on 16 vCPUs (AMD EPYC).", "Together these used 14 vCPU-hours."]}}